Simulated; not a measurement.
{"formula": "CaAuAl", "space_group": "Pnma", "property": "shifts of the vibrations at Γ with pressure", "method": {"name": "harmonic modes at Γ, from force constants by perturbation theory in r²SCAN, in cells with 2% less and more volume, with the shape and atoms relaxed", "program": "The DFT code, with our own scripts for the modes and their slopes", "known_error": "In our only test on a metal, Sb, the slope was nearly twice the measured one, while in 14 insulators without moments, half of 62 measured slopes, all under 10 cm⁻¹ per GPa, were met within 0.4."}, "notes": ["A Grüneisen parameter is −d ln ν/d ln V, and a slope is that times the frequency over the bulk modulus, both at zero pressure and 0 K.", "Under 50 cm⁻¹ neither a Grüneisen parameter nor a slope counts as a value, since a small error in the forces can change them much.", "In our tests, two codes' Grüneisen parameters differed by up to 0.15 for lines above 170 cm⁻¹, and mostly by up to 0.4 for those from 90 to 150, and none under 90 was compared. For a line near 90 cm⁻¹ that pressure softens fast, they were −5.9 and −4.4.", "In our tests on 20 non-magnetic metals in r²SCAN, 1.5 times the k-points along each axis changed the highest line's Grüneisen parameter by 3% or less in 18, and by 10 and 14% in the other two.", "The k-points can move a metal's low modes far: in our tests a denser mesh raised one by half in one metal, and made a large imaginary one real in another.", "The values leave out spin–orbit coupling."], "caution": "Some of these results are doubtful; see the notes after them.", "structure": {"cell": {"a": 7.286, "b": 4.511, "c": 7.758}, "sites": [["Ca", "4c", 0.0164, 0.25, 0.1808], ["Au", "4c", 0.2909, 0.25, 0.8839], ["Al", "4c", 0.1513, 0.25, 0.5662]], "relaxed_in": "r²SCAN", "starting_structure": "a calculated one from the Materials Project"}, "values": {"highest_mode_slope_cm-1_per_GPa": 6.7, "highest_mode_gruneisen_parameter": 1.81, "least_gruneisen_parameter_of_modes_from_50_cm-1": 1.3, "modes": [{"frequency_cm-1": 46, "symmetry": "Ag", "allowed_in": "Raman", "gruneisen_parameter": null, "slope_cm-1_per_GPa": null, "kinetic_energy_and_motion": "Au 89%"}, {"frequency_cm-1": 65, "symmetry": "B3g", "allowed_in": "Raman", "gruneisen_parameter": 1.9, "slope_cm-1_per_GPa": 1.6, "kinetic_energy_and_motion": "Au 95%"}, {"frequency_cm-1": 70, "symmetry": "B1u", "allowed_in": "infrared", "gruneisen_parameter": 1.3, "slope_cm-1_per_GPa": 1.2, "kinetic_energy_and_motion": "Au 93%"}, {"frequency_cm-1": 73, "symmetry": "Au", "allowed_in": "neither Raman nor infrared", "gruneisen_parameter": 1.9, "slope_cm-1_per_GPa": 1.8, "kinetic_energy_and_motion": "Au 96%"}, {"frequency_cm-1": 75, "symmetry": "B1g", "allowed_in": "Raman", "gruneisen_parameter": 1.6, "slope_cm-1_per_GPa": 1.6, "kinetic_energy_and_motion": "Au 97%"}, {"frequency_cm-1": 77, "symmetry": "Ag", "allowed_in": "Raman", "gruneisen_parameter": 1.4, "slope_cm-1_per_GPa": 1.4, "kinetic_energy_and_motion": "Au 97%"}, {"frequency_cm-1": 79, "symmetry": "B3u", "allowed_in": "infrared", "gruneisen_parameter": 1.8, "slope_cm-1_per_GPa": 1.9, "kinetic_energy_and_motion": "Au 91%"}, {"frequency_cm-1": 84, "symmetry": "B2g", "allowed_in": "Raman", "gruneisen_parameter": 2.3, "slope_cm-1_per_GPa": 2.5, "kinetic_energy_and_motion": "Au 98%"}, {"frequency_cm-1": 94, "symmetry": "B2g", "allowed_in": "Raman", "gruneisen_parameter": 1.6, "slope_cm-1_per_GPa": 2.0, "kinetic_energy_and_motion": "Au 98%"}, {"frequency_cm-1": 135, "symmetry": "B3u", "allowed_in": "infrared", "gruneisen_parameter": 2.3, "slope_cm-1_per_GPa": 4.2, "kinetic_energy_and_motion": "Ca 73%"}, {"frequency_cm-1": 137, "symmetry": "B1u", "allowed_in": "infrared", "gruneisen_parameter": 2.4, "slope_cm-1_per_GPa": 4.3, "kinetic_energy_and_motion": "Ca 63%, Au 25%"}, {"frequency_cm-1": 141, "symmetry": "Ag", "allowed_in": "Raman", "gruneisen_parameter": 2.2, "slope_cm-1_per_GPa": 4.1, "kinetic_energy_and_motion": "Ca 95%"}, {"frequency_cm-1": 148, "symmetry": "B3u", "allowed_in": "infrared", "gruneisen_parameter": 2.2, "slope_cm-1_per_GPa": 4.5, "kinetic_energy_and_motion": "Ca 72%, Au 17%"}, {"frequency_cm-1": 151, "symmetry": "B2u", "allowed_in": "infrared", "gruneisen_parameter": 2.2, "slope_cm-1_per_GPa": 4.5, "kinetic_energy_and_motion": "Ca 66%, Au 24%"}, {"frequency_cm-1": 158, "symmetry": "Au", "allowed_in": "neither Raman nor infrared", "gruneisen_parameter": 1.7, "slope_cm-1_per_GPa": 3.7, "kinetic_energy_and_motion": "Ca 95%"}, {"frequency_cm-1": 161, "symmetry": "B1g", "allowed_in": "Raman", "gruneisen_parameter": 1.8, "slope_cm-1_per_GPa": 3.9, "kinetic_energy_and_motion": "Ca 74%, Al 26%"}, {"frequency_cm-1": 167, "symmetry": "B2g", "allowed_in": "Raman", "gruneisen_parameter": 1.8, "slope_cm-1_per_GPa": 4.1, "kinetic_energy_and_motion": "Ca 80%, Al 18%"}, {"frequency_cm-1": 173, "symmetry": "Ag", "allowed_in": "Raman", "gruneisen_parameter": 1.85, "slope_cm-1_per_GPa": 4.3, "kinetic_energy_and_motion": "Ca 63%, Al 31%"}, {"frequency_cm-1": 176, "symmetry": "B1u", "allowed_in": "infrared", "gruneisen_parameter": 1.73, "slope_cm-1_per_GPa": 4.1, "kinetic_energy_and_motion": "Ca 77%, Al 19%"}, {"frequency_cm-1": 181, "symmetry": "B3g", "allowed_in": "Raman", "gruneisen_parameter": 1.83, "slope_cm-1_per_GPa": 4.4, "kinetic_energy_and_motion": "Ca 84%, Al 15%"}, {"frequency_cm-1": 192, "symmetry": "B2g", "allowed_in": "Raman", "gruneisen_parameter": 1.72, "slope_cm-1_per_GPa": 4.4, "kinetic_energy_and_motion": "Ca 82%, Al 18%"}, {"frequency_cm-1": 225, "symmetry": "B1u", "allowed_in": "infrared", "gruneisen_parameter": 2.03, "slope_cm-1_per_GPa": 6.2, "kinetic_energy_and_motion": "Al 79%, Ca 20%"}, {"frequency_cm-1": 228, "symmetry": "B2u", "allowed_in": "infrared", "gruneisen_parameter": 1.54, "slope_cm-1_per_GPa": 4.7, "kinetic_energy_and_motion": "Al 79%, Ca 19%"}, {"frequency_cm-1": 229, "symmetry": "B3g", "allowed_in": "Raman", "gruneisen_parameter": 1.68, "slope_cm-1_per_GPa": 5.2, "kinetic_energy_and_motion": "Al 79%, Ca 16%"}, {"frequency_cm-1": 230, "symmetry": "Au", "allowed_in": "neither Raman nor infrared", "gruneisen_parameter": 1.47, "slope_cm-1_per_GPa": 4.5, "kinetic_energy_and_motion": "Al 94%"}, {"frequency_cm-1": 235, "symmetry": "B3u", "allowed_in": "infrared", "gruneisen_parameter": 1.85, "slope_cm-1_per_GPa": 5.8, "kinetic_energy_and_motion": "Al 81%, Ca 16%"}, {"frequency_cm-1": 239, "symmetry": "B2g", "allowed_in": "Raman", "gruneisen_parameter": 1.64, "slope_cm-1_per_GPa": 5.3, "kinetic_energy_and_motion": "Al 86%"}, {"frequency_cm-1": 245, "symmetry": "Ag", "allowed_in": "Raman", "gruneisen_parameter": 1.78, "slope_cm-1_per_GPa": 5.9, "kinetic_energy_and_motion": "Al 89%"}, {"frequency_cm-1": 251, "symmetry": "Ag", "allowed_in": "Raman", "gruneisen_parameter": 2.0, "slope_cm-1_per_GPa": 6.7, "kinetic_energy_and_motion": "Al 69%, Ca 28%"}, {"frequency_cm-1": 255, "symmetry": "B3u", "allowed_in": "infrared", "gruneisen_parameter": 1.83, "slope_cm-1_per_GPa": 6.3, "kinetic_energy_and_motion": "Al 84%, Ca 16%"}, {"frequency_cm-1": 257, "symmetry": "B1g", "allowed_in": "Raman", "gruneisen_parameter": 1.55, "slope_cm-1_per_GPa": 5.4, "kinetic_energy_and_motion": "Al 73%, Ca 25%"}, {"frequency_cm-1": 262, "symmetry": "B1u", "allowed_in": "infrared", "gruneisen_parameter": 1.84, "slope_cm-1_per_GPa": 6.5, "kinetic_energy_and_motion": "Al 77%, Ca 21%"}, {"frequency_cm-1": 277, "symmetry": "B2g", "allowed_in": "Raman", "gruneisen_parameter": 1.81, "slope_cm-1_per_GPa": 6.7, "kinetic_energy_and_motion": "Al 77%, Ca 23%"}], "bulk_modulus_GPa": 74, "percent_change_of_axes_for_1_percent_of_volume": {"a": 0.35, "b": 0.29, "c": 0.36}}, "ground_state": {"method": "r²SCAN", "program": "dft", "energy_above_hull_meV_per_atom": 0, "magnetic_order": "none"}, "notes_on_the_results": {"notes": ["If it's really a metal, free electrons largely hide the infrared lines.", "A separate calculation of its harmonic spectrum, by frozen waves, found no imaginary mode at its own wavevectors."]}, "run_times": {"this_property": ["r²SCAN relaxation in a fixed cell, 6 runs (12 atoms, 350 k-points): from 12 s (1 step) to 32 s (4 steps) on 16 vCPUs, summing to 2.1 min.", "r²SCAN DFPT Γ-point phonons with their ground state, 3 runs (12 atoms, 350 k-points): 12 to 13 min each on 16 vCPUs (AMD EPYC), summing to 38 min.", "Together these used 11 vCPU-hours."]}}